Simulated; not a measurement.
{"formula": "Sc5Zr3", "space_group": "Cmmm", "property": "Bader charges", "method": {"name": "r²SCAN, with Bader's analysis of the density", "program": "our DFT code", "known_error": "In our tests on over 100 crystals, our DFT code's and VASP's mean charges of an element differed by 0.01 e in the median, and by about 0.3 e at most, in perchlorates, where our DFT code's match a calculation with all the electrons."}, "notes": ["Sites are numbered by element in the order of the structure's list, and are given only where an element's atoms differ by 0.05 e or more.", "A Bader charge is not an oxidation state: in a salt it's usually smaller, and in an alloy it also counts how the atoms share the space.", "Our own script averages the atoms' charges, and gives any maximum of the density on a bond between two like atoms of a non-metal or metalloid to those atoms.", "Electrons between the atoms, as in an electride, count as an atom's unless the density has a maximum there."], "structure": {"cell": {"a": 9.143, "b": 9.206, "c": 4.558}, "sites": [["Sc", "2a", 0, 0, 0], ["Sc", "4e", 0.25, 0.25, 0], ["Sc", "4j", 0, 0.2533, 0.5], ["Zr", "2b", 0.5, 0, 0], ["Zr", "4h", 0.2602, 0, 0.5]], "relaxed_in": "r²SCAN", "starting_structure": "a calculated one from the Alexandria database"}, "values": {"mean_charges_e": {"Sc": 0.91, "Zr": -1.52}, "charges_of_unlike_sites_e": {"Sc1": 0.79, "Sc2": 0.94, "Sc3": 0.94, "Zr1": -1.28, "Zr2": -1.64}, "mean_basin_volumes_Å3": {"Sc": 16.4, "Zr": 36.6}}, "ground_state": {"method": "r²SCAN", "program": "our DFT code", "energy_above_hull_meV_per_atom": 74, "magnetic_order": "none"}, "notes_on_the_results": {"notes": ["The remaining notes are on the crystal's structure and ground state.", "Another structure of this formula, one from Alexandria in space group Pmm2, lies 57 meV per atom below the crystal."]}, "run_times": {"this_property": ["Our DFT code, r²SCAN single point with Bader charges (8 atoms, 448 k-points): 40 s on 4 vCPUs (Intel Xeon)."]}}